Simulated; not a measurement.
{"formula": "YCuSe2", "space_group": "C2/m", "property": "point defect", "of": {"defect": "F on Se's site", "site": ["Se", "4i", 0.3805, 0, 0.7058]}, "method": {"name": "r²SCAN supercell at one k-point, searched from several starting structures in PBEsol, corrected for its size, and set against HSE06's band edges", "program": "VASP 6.6.1, with our DFT code for the band edges and the permittivity, and pydefect 0.10.1 for the correction"}, "notes": ["Charges from +1 to −1 were calculated, in a supercell of 48 atoms whose images lie 9.6 Å apart. There, at one mean-value k-point, away from Γ, VASP relaxed twelve defect structures with PBEsol, and then, with r²SCAN, the best at each charge that the defect held. A relaxation stops, often at its first step in the second functional, once it is predicted to gain under 4 meV more in the first or 8 meV in the second, and that gain is counted. One that runs out of steps may have up to 50 meV left. The size correction (after Kumagai and Oba) uses a static permittivity of 11.2 to 15.9 by axis. Of two sites it is on the one that is lowest at a charge of +1, by 0.26 eV in PBEsol. Its other charges were started only there, and on another site its levels may differ.", "F₂ is taken as no richer than at 1000 K and 1 bar, and all else is at 0 K.", "Only the nearest neighbours are listed, so longer bonds may be left out.", "The remaining notes are on the crystal's structure and ground state.", "r²SCAN puts Cu's and Ag's filled d levels too high, so such a compound's gap is typically 0.6 to 1.1 eV too narrow, and can close."], "structure": {"cell": {"a": 14.556, "b": 4.07, "c": 7.088, "beta": 117.98}, "sites": [["Y", "4i", 0.2496, 0, 0.255], ["Cu", "4i", 0.0642, 0, 0.4056], ["Se", "4i", 0.1267, 0, 0.7954], ["Se", "4i", 0.3805, 0, 0.7058]], "relaxed_in": "r²SCAN", "starting_structure": "a guess, made by putting other elements into another crystal's structure, and relaxing or resizing it with learned potentials"}, "values": {"host_band_gap_eV": 1.97, "stable_charges": [1, -1], "transition_levels": [{"charges": "+1/-1", "above_valence_band_eV": 1.71, "below_conduction_band_eV": 0.26}], "formation_energy_with_fermi_level_at_valence_band_top_eV": {"+1": 0.68, "-1": 4.1}, "formation_energy_with_fermi_level_in_mid_gap_eV": 1.66, "growth_for_these_energies": {"favours_the_defect": "most", "chemical_potentials_from_elements_at_0_K_eV": {"F": -4.39, "Se": -0.48}, "in_equilibrium_with": ["elemental Cu", "solid Cu₃Se₂ from the Materials Project", "solid Y₂Se₃ from the Materials Project", "solid YF₃ from the Materials Project"]}}, "ground_state": {"method": "r²SCAN", "program": "our DFT code", "energy_above_hull_meV_per_atom": 3, "magnetic_order": "none"}, "notes_on_the_results": {"notes": ["Aligned by the mean electrostatic potential, HSE06's valence-band top lies 0.46 eV below r²SCAN's, and its conduction-band bottom 0.09 eV above r²SCAN's, whose gap is 1.42 eV with the supercell's settings. Unless it is said below, a deep level stays put while those edges move, so its depth changes by that edge's shift.", "The level (+1/−1) takes more than one electron at once (negative U), and there the charge 0 lies 0.19 eV higher by a hydrogen-like estimate.", "At a charge of +1, it has 3 Y at 2.36 to 2.40 Å, where Se had 2 Cu at 2.45 Å and 3 Y at 2.85 to 2.88 Å (of which 2 Cu are now 3.68 to 3.71 Å away), and lies 0.9 Å off the site, and 2 Cu atoms have moved 0.8 to 0.9 Å away from the defect's site. At a charge of −1, it has 2 Y at 2.16 to 2.19 Å, where Se had 2 Cu at 2.45 Å and 3 Y at 2.85 to 2.88 Å (of which 1 Y is now 3.82 Å away and 2 Cu are now 3.13 to 3.21 Å away), and lies 1.3 Å off the site, and one Cu atom has moved 1.3 Å off its site.", "These energies put the crystal 3 meV per atom above its competing phases of other formulas, which is within the functional's error, so it is taken as level with them, which narrows the chemical potentials' range or fixes them.", "At a charge of −1 the extra electrons spread widely from each of the search's usual starting structures that settled in PBEsol, whose conduction band lies too low. So four distorted starting structures were relaxed again at a k-point where that band lies 0.23 eV higher. The lowest structure that kept those electrons localised was relaxed in r²SCAN at the usual k-point, and kept them there too."], "on_the_method": {"known_error": "Twenty donors' levels were 0.15 eV from measured ones on average, but the seven deeper than 0.1 eV were 0.4 off and the worst 1.4; formation energies were 0.5 eV off for Schottky and Frenkel pairs, nearly all in halides, and a like calculation of neutral oxygen vacancies was 0.8 eV off."}}, "run_times": {"this_property": ["Our DFT code, r²SCAN single point (8 atoms, 48 k-points): 8 s on 4 vCPUs (Intel Xeon).", "Our DFT code, HSE06 single point with band energies (8 atoms, 108 k-points, bands at 2 k-points): 66 s on 16 vCPUs (AMD EPYC).", "Our DFT code, r²SCAN single point with band energies (8 atoms, 108 k-points, bands at 4 k-points): 11 s on 4 vCPUs (Intel Xeon).", "Our DFT code, r²SCAN DFPT Γ-point phonons, permittivity and Born charges with their ground state (8 atoms, 135 k-points, further k-points of its own for the field's response): 59 s on 16 vCPUs (AMD EPYC).", "pydefect, finite-size charge corrections, 12 runs: 2 to 3 s each on 4 vCPUs, summing to 25 s.", "Its runs, timed or not, include those on the perfect crystal, and any on an element, but not those behind its hull of competing phases."]}}